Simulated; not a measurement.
{"formula": "Zn2SnO4", "space_group": "P4_122", "property": "a dopant's or impurity's charge states, levels and formation energy", "of": {"defect": "Ir on Zn's site", "site": ["Zn", "4a", 0, 0.225, 0]}, "series": ["Guests on Zn's site in Zn2SnO4 (P4_122)", "Ir on Zn's site in different crystals"], "results": {"r²SCAN": {"method": {"name": "r²SCAN supercell at one k-point, searched from several starting structures in PBEsol, corrected for its size, and set against HSE06's band edges, with the energies of the states that are stable or nearly so from a larger supercell of 280 atoms", "program": "VASP 6.6.1 for the supercells and the alignment of the band edges, and our DFT code for the host's permittivities, gap in HSE06 and competing phases, with our own scripts for the search, the relaxations and the size correction", "known_error": "As it's run here, against 33 measured levels of 4d and 5d metals on a site (21 in Si or Ge), this method was 0.18 eV off on average, or 14% of the gap (35% at worst), and mostly too high, where guessing mid-gap is 26% off. Any that it didn't find in the gap (5) count as at its edge. That passed our mark. The tests of the method as it's run here weren't blind: the calculation, and our rules for which values count, were refined after results on those cases had been seen, though nothing was fitted to them. Formation energies were checked only for 8 interstitial 3d metals in Si, and were 0.43 eV (16%) from measured ones on average, and mostly too low.", "formation_energies": "They are VASP's, all lowered by 0.11 eV, which is our DFT code's difference from it on single points at a charge of +1, each with its own elements. That is because VASP's PAW files here are lighter. At a charge of +3 the shifted energy still lies about 0.21 eV above our DFT code's."}, "values": {"host_band_gap_in_HSE06_eV": 3.27, "stable_charges": [3, 2, 1, 0], "further_charges_may_be_stable": true, "transition_levels": [{"charges": "+3/+2", "above_valence_band_eV": 0.58, "below_conduction_band_eV": 2.69}, {"charges": "+2/+1", "above_valence_band_eV": 1.5, "below_conduction_band_eV": 1.77}, {"charges": "+1/0", "rests_on": "a hydrogen-like model with r²SCAN's band mass", "above_valence_band_eV": 3.24, "below_conduction_band_eV": 0.03, "kind": "shallow donor"}], "formation_energy_with_fermi_level_at_valence_band_top_eV": {"+3": -3.76, "+2": -3.18, "+1": -1.68, "0": 1.56}, "formation_energy_with_fermi_level_in_mid_gap_eV": -0.05, "growth_for_these_energies": {"favours_the_defect": "most", "chemical_potentials_from_elements_at_0_K_eV": {"Ir": 0.0, "Zn": -1.86}, "in_equilibrium_with": ["the phases into which the crystal would decompose, in its place", "elemental Ir", "solid IrO₂ from the Materials Project", "solid ZnO from the Materials Project"]}, "unpaired_electrons": {"+3": 2, "+2": 1, "+1": 0}, "capture_of_a_carrier": {"charge_before": 2, "captures": "electron", "zero_phonon_line_eV": 1.77, "relaxation_energy_eV": 0.66, "mean_phonon_energy_meV": 65, "huang_rhys_factor": 10.3, "classical_barrier_to_nonradiative_capture_eV": 0.46, "emission_peak_if_radiative_eV": 1.11, "emission_width_at_300_K_eV": 0.53}}, "bader_charges": {"method": "Bader's partition of r²SCAN's density in our DFT code, on VASP's structures and spins, in units of e. They are usually much smaller than formal charges.", "by_the_cell's_charge": {"+3": {"guest": 1.96, "atom_that_it_replaces": 1.35, "nearest_neighbours": [{"element": "O", "count": 6, "mean_charge": -1.14, "in_the_perfect_crystal": -1.3}]}, "+2": {"guest": 1.73, "atom_that_it_replaces": 1.35, "nearest_neighbours": [{"element": "O", "count": 6, "mean_charge": -1.18, "in_the_perfect_crystal": -1.3}]}, "+1": {"guest": 1.38, "atom_that_it_replaces": 1.35, "nearest_neighbours": [{"element": "O", "count": 6, "mean_charge": -1.21, "in_the_perfect_crystal": -1.3}]}}}, "second_code": {"method": "Our DFT code repeated the stable states in r²SCAN as single points on VASP's structures and spins, with its own PAW files and its own energies of the elements. It then searched each for a lower electronic state, with the spin free and the atoms held. The structures, the band edges, any change in a larger supercell and any hydrogen-like estimate are taken from the first calculation, so those aren't checked.", "levels_above_valence_band": {"(+3/+2)": {"VASP_eV": 0.58, "dft_eV": 0.68, "difference_as_percent_of_the_gap": 3.0}, "(+2/+1)": {"VASP_eV": 1.5, "dft_eV": 1.62, "difference_as_percent_of_the_gap": 3.6}}, "formation_energy_from_the_elements_in_mid_gap": {"VASP_eV": 1.92, "dft_eV": 1.81, "difference_as_percent": -5.6}, "search_by_charge": {"+3": "It found no state more than 0.05 eV lower.", "+2": "It found no state more than 0.05 eV lower.", "+1": "It found no state more than 0.05 eV lower."}}, "g0w0": {"method": "Our DFT code ran G₀W₀ from r²SCAN, without spin–orbit coupling, on the host's own cell, with a k-mesh of 3×3×2, and on the defect's closed shells, with the supercell's 112 sites and one k-point. A closed shell's quasiparticle gives the level with the atoms held, and our own code corrects that for the cell's size, taking its charge as a point. VASP's energy of the relaxation that follows is added where an electron leaves, and subtracted where one arrives. A level that takes several electrons at once is the mean of its steps. These levels weren't converged in the cell's size or checked against measurements, and a d or f level can depend strongly on the functional from which G₀W₀ starts.", "host's_gap_eV": 3.85, "levels": {"(+2/+1)": {"r²SCAN's_level_as_percent_of_HSE06's_gap": 46, "G₀W₀'s_level_above_its_valence_band_eV": 1.8, "as_percent_of_its_gap": 47, "steps": [{"from_charge": 1, "to_charge": 2, "G₀W₀'s_level_with_the_atoms_held_eV": 1.05, "r²SCAN's_relaxation_energy_eV": 0.71, "change_in_a_larger_supercell_eV": 0.05}]}}}}, "HSE06": {"method": {"name": "HSE06 supercell at one k-point, with the atoms relaxed from where r²SCAN left them after a search in PBEsol, and corrected for its size, with r²SCAN's changes of energy in a larger supercell of 280 atoms", "program": "Our DFT code, after the semilocal runs in VASP 6.6.1, with our own scripts for the search, the relaxations and the size correction", "known_error": "As it's run here, against 33 measured levels of 4d and 5d metals on a site (21 in Si or Ge), this method was 0.12 eV off on average, or 10% of the gap (32% at worst), and mostly too high, where guessing mid-gap is 26% off. Any that it didn't find in the gap (6) count as at its edge. That passed our mark. The tests of the method as it's run here weren't blind: the calculation, and our rules for which values count, were refined after results on those cases had been seen, though nothing was fitted to them."}, "values": {"host_band_gap_eV": 3.31, "stable_charges": [3, 2, 1, 0], "transition_levels": [{"charges": "+3/+2", "above_valence_band_eV": 0.33, "below_conduction_band_eV": 2.98}, {"charges": "+2/+1", "above_valence_band_eV": 1.45, "below_conduction_band_eV": 1.86}, {"charges": "+1/0", "rests_on": "a hydrogen-like model with r²SCAN's band mass", "above_valence_band_eV": 3.28, "below_conduction_band_eV": 0.03, "kind": "shallow donor"}], "capture_of_a_carrier": {"charge_before": 2, "captures": "electron", "zero_phonon_line_eV": 1.86, "relaxation_energy_eV": 0.78, "mean_phonon_energy_meV": 69, "huang_rhys_factor": 11.3, "classical_barrier_to_nonradiative_capture_eV": 0.37, "emission_peak_if_radiative_eV": 1.07, "emission_width_at_300_K_eV": 0.59}}}, "DD-RSH-CAM": {"method": {"name": "DD-RSH-CAM supercell at one k-point, with the atoms relaxed from where r²SCAN left them after a search in PBEsol, and corrected for its size, with r²SCAN's changes of energy in a larger supercell of 280 atoms", "program": "Our DFT code, after the semilocal runs in VASP 6.6.1, with our own scripts for the search, the relaxations and the size correction", "known_error": "As it's run here, against 31 measured levels of 4d and 5d metals on a site (21 in Si or Ge), this method was 0.17 eV off on average, or 13% of the gap (32% at worst), and mostly too high, where guessing mid-gap is 25% off. Any that it didn't find in the gap (6) count as at its edge. That passed our mark. It gave no value for 2 more. The tests of the method as it's run here weren't blind: the calculation, and our rules for which values count, were refined after results on those cases had been seen, though nothing was fitted to them."}, "values": {"host_band_gap_eV": 4.78, "stable_charges": [3, 2, 1, 0], "further_charges_may_be_stable": true, "transition_levels": [{"charges": "+3/+2", "above_valence_band_eV": 1.16, "below_conduction_band_eV": 3.62}, {"charges": "+2/+1", "above_valence_band_eV": 2.36, "below_conduction_band_eV": 2.41}, {"charges": "+1/0", "rests_on": "a hydrogen-like model with r²SCAN's band mass", "above_valence_band_eV": 4.75, "below_conduction_band_eV": 0.03, "kind": "shallow donor"}], "capture_of_a_carrier": {"charge_before": 2, "captures": "electron", "zero_phonon_line_eV": 2.41, "relaxation_energy_eV": 0.86, "mean_phonon_energy_meV": 72, "huang_rhys_factor": 11.9, "classical_barrier_to_nonradiative_capture_eV": 0.7, "emission_peak_if_radiative_eV": 1.55, "emission_width_at_300_K_eV": 0.62}}}}, "agreement": "The functionals r²SCAN, HSE06 and DD-RSH-CAM agree that this defect can turn positive (a donor level), and that it is stable at a charge of +3, +2, +1 and 0. A level counts here however deep it is, and needn't dope the crystal. Further charges may be stable in r²SCAN and DD-RSH-CAM. Of the levels that can be compared, (+3/+2) differs most: r²SCAN, HSE06 and DD-RSH-CAM put it 18%, 10% and 24% of the way up their gaps, and differ by 14% of the gap. These results aren't independent: the hybrids start from r²SCAN's structures and spins, or from each other's, and try no other charge, and r²SCAN takes HSE06's band edges.", "formation_energy_from_the_elements_in_mid_gap": {"about": "The guest comes from its element at 0 K, and any atom that it replaces returns to its own, so no compound limits their chemical potentials. The Fermi level is in the middle of HSE06's gap, and each method has its own lowest charge there. The elements have r²SCAN's structures and magnetic orders in each method, but for weak moments and moves worth under 0.05 eV, and any change that r²SCAN found in a larger supercell is added in each. Unless it's noted otherwise, the r²SCAN and rev-vdW-DF2 values are VASP's, shifted by our DFT code's difference from it on single points in r²SCAN. The HSE06 value comes from the same code and supercells as its levels, with no dispersion forces. The rev-vdW-DF2 value comes from single points in VASP on r²SCAN's structures and spins, at each charge within 0.5 eV of the lowest in r²SCAN. HSE06's and rev-vdW-DF2's formation energies haven't been checked against measurements. HSE06's value rests on elemental Ir, and a hybrid is poorly suited to a metal with partly filled d bands.", "r²SCAN": {"program": "VASP, shifted towards our DFT code", "charge": 1, "energy_eV": 1.81}, "HSE06": {"program": "our DFT code", "charge": 1, "energy_eV": 1.44, "by_charge_with_fermi_level_at_valence_band_top_eV": {"+3": -2.0, "+2": -1.67, "+1": -0.22}}, "rev-vdW-DF2": {"program": "VASP, shifted towards our DFT code", "charge": 1, "energy_eV": 1.8}, "agreement": {"on_the_sign": "they agree", "spread_eV": 0.37, "spread_as_percent_of_the_mean_size": 22}}, "explaining_quantities": {"about": "These are for the first supercell, and the charges that came out stable, except those whose energy is only an estimate. Each functional relaxes from the last one's structure, and stops once it's predicted to gain under 8 meV more (16 in r²SCAN, after its first step), so distances may be a few hundredths of an Å off its own minimum, or still the last one's. One k-point can split bonds that should be equal, by as much as 6% for a soft centre in a narrow gap, and so a splitting of that size doesn't show a real distortion. A guest's move off its site may be false too. Orbitals are Kohn–Sham ones at the supercell's one k-point, which misses the band edges, and count from that functional's own valence-band top with no correction for the cell's charge, so they aren't transition levels. The nearest atoms needn't all be bonded.", "host_band_edges_on_r²SCAN's_structure_with_the_mean_potentials_aligned": {"r²SCAN": {"valence_band_top_eV": 0.0, "conduction_band_bottom_eV": 2.01}, "HSE06": {"valence_band_top_eV": -0.96, "conduction_band_bottom_eV": 2.31}}, "host_static_permittivity_in_r²SCAN_principal_values": [10.9, 10.9, 10.9], "r²SCAN": {"moments_and_shares": "within VASP's atomic spheres", "nearest_atoms_of_the_replaced_atom_Å": {"O": [2.05, 2.05, 2.11, 2.11, 2.22, 2.22]}, "by_charge": {"+3": {"nearest_atoms_Å": {"O": [1.96, 1.96, 1.99, 1.99, 2.04, 2.05]}, "guest_off_its_site_Å": 0.1, "largest_move_of_a_host_atom_Å": 0.15, "the_cell's_moment_μB": 2, "moment_on_the_guest_μB": 1.05, "highest_filled_orbital": {"eV": -0.05, "percent_on_the_guest": 0}, "lowest_empty_orbital": {"eV": 0.26, "percent_on_the_guest": 52}}, "+2": {"nearest_atoms_Å": {"O": [2.01, 2.02, 2.02, 2.04, 2.07, 2.07]}, "guest_off_its_site_Å": 0.11, "largest_move_of_a_host_atom_Å": 0.1, "the_cell's_moment_μB": 1, "moment_on_the_guest_μB": 0.67, "highest_filled_orbital": {"eV": 0.26, "percent_on_the_guest": 55}, "lowest_empty_orbital": {"eV": 0.79, "percent_on_the_guest": 68}}, "+1": {"nearest_atoms_Å": {"O": [2.07, 2.07, 2.09, 2.09, 2.1, 2.1]}, "guest_off_its_site_Å": 0.12, "largest_move_of_a_host_atom_Å": 0.06, "the_cell's_moment_μB": 0, "highest_filled_orbital": {"eV": 1.08, "percent_on_the_guest": 74}, "lowest_empty_orbital": {"eV": 2.67, "percent_on_the_guest": 1}}}}, "HSE06": {"moments_and_shares": "Hirshfeld's and Voronoi's, in our DFT code", "nearest_atoms_of_the_replaced_atom_Å": {"O": [2.05, 2.05, 2.11, 2.11, 2.22, 2.22]}, "by_charge": {"+3": {"nearest_atoms_Å": {"O": [1.92, 1.92, 1.95, 1.95, 2.02, 2.02]}, "guest_off_its_site_Å": 0.08, "largest_move_of_a_host_atom_Å": 0.19, "the_cell's_moment_μB": 2, "moment_on_the_guest_μB": 1.19, "highest_filled_orbital": {"eV": -0.03, "percent_on_the_guest": 0}, "lowest_empty_orbital": {"eV": 1.61, "percent_on_the_guest": 52}}, "+2": {"nearest_atoms_Å": {"O": [1.98, 1.99, 2.0, 2.02, 2.04, 2.05]}, "guest_off_its_site_Å": 0.1, "largest_move_of_a_host_atom_Å": 0.13, "the_cell's_moment_μB": 1, "moment_on_the_guest_μB": 0.71, "highest_filled_orbital": {"eV": 0.47, "percent_on_the_guest": 46}, "lowest_empty_orbital": {"eV": 2.42, "percent_on_the_guest": 63}}, "+1": {"nearest_atoms_Å": {"O": [2.06, 2.06, 2.07, 2.07, 2.07, 2.07]}, "guest_off_its_site_Å": 0.12, "largest_move_of_a_host_atom_Å": 0.07, "the_cell's_moment_μB": 0, "highest_filled_orbital": {"eV": 1.29, "percent_on_the_guest": 63}, "lowest_empty_orbital": {"eV": 3.98, "percent_on_the_guest": 0}}}}, "DD-RSH-CAM": {"moments_and_shares": "Hirshfeld's and Voronoi's, in our DFT code", "nearest_atoms_of_the_replaced_atom_Å": {"O": [2.05, 2.05, 2.12, 2.12, 2.22, 2.22]}, "by_charge": {"+3": {"nearest_atoms_Å": {"O": [1.9, 1.9, 1.94, 1.95, 2.01, 2.01]}, "guest_off_its_site_Å": 0.09, "largest_move_of_a_host_atom_Å": 0.21, "the_cell's_moment_μB": 2, "moment_on_the_guest_μB": 1.31, "highest_filled_orbital": {"eV": -0.03, "percent_on_the_guest": 0}, "lowest_empty_orbital": {"eV": 3.24, "percent_on_the_guest": 56}}, "+2": {"nearest_atoms_Å": {"O": [1.98, 1.98, 1.99, 2.0, 2.04, 2.04]}, "guest_off_its_site_Å": 0.1, "largest_move_of_a_host_atom_Å": 0.14, "the_cell's_moment_μB": 1, "moment_on_the_guest_μB": 0.77, "highest_filled_orbital": {"eV": 0.55, "percent_on_the_guest": 46}, "lowest_empty_orbital": {"eV": 4.17, "percent_on_the_guest": 66}}, "+1": {"nearest_atoms_Å": {"O": [2.05, 2.05, 2.06, 2.06, 2.07, 2.07]}, "guest_off_its_site_Å": 0.12, "largest_move_of_a_host_atom_Å": 0.08, "the_cell's_moment_μB": 0, "highest_filled_orbital": {"eV": 1.36, "percent_on_the_guest": 62}, "lowest_empty_orbital": {"eV": 5.47, "percent_on_the_guest": 0}}}}}, "structure": {"host": {"relaxed_in": "r²SCAN", "relaxed_by": "our DFT code", "cell": {"a": 6.133, "c": 8.615}, "sites": [["Zn", "4a", 0, 0.225, 0], ["Zn", "4c", 0.2538, 0.2538, 0.375], ["Sn", "4b", 0.5, 0.2339, 0], ["O", "8d", 0.0103, 0.2554, 0.7561], ["O", "8d", 0.2574, 0.4776, 0.9901]], "starting_structure": "a calculated one from the Alexandria database"}, "defect_in_r²SCAN": {"supercell_vectors_Å": [[6.133, 6.133, -8.615], [6.133, -6.133, -8.615], [-6.133, 6.133, -8.615]], "the_16_nearest_atoms_from_the_guest_by_charge_Å": {"+3": [["O", 0.03, 0.09, -1.96], ["O", -0.01, 0.1, 1.96], ["O", -1.48, -1.33, -0.01], ["O", 1.49, -1.33, 0.02], ["O", -1.5, 1.38, 0.07], ["O", 1.51, 1.38, -0.06], ["Zn", -1.47, -1.5, 2.22], ["Zn", 1.49, -1.5, -2.22], ["Sn", -1.49, 1.63, 2.2], ["Sn", 1.5, 1.63, -2.19], ["Sn", -3.14, -0.03, 0.01], ["Sn", 3.16, -0.03, 0.0], ["O", -2.87, 0.07, 2.07], ["O", 2.89, 0.07, -2.06], ["Zn", -1.53, -3.1, -1.14], ["Zn", 1.55, -3.1, 1.14]], "+2": [["O", 0.02, 0.11, -2.01], ["O", -0.04, 0.1, 2.01], ["O", 1.5, -1.36, -0.02], ["O", -1.52, -1.36, 0.03], ["O", -1.53, 1.39, 0.08], ["O", 1.52, 1.4, -0.07], ["Zn", 1.43, -1.49, -2.2], ["Zn", -1.45, -1.5, 2.2], ["Sn", 1.48, 1.6, -2.19], ["Sn", -1.5, 1.61, 2.2], ["Sn", 3.11, -0.05, -0.01], ["Sn", -3.13, -0.05, 0.01], ["O", 2.9, 0.07, -2.07], ["O", -2.92, 0.08, 2.07], ["Zn", -1.56, -3.07, -1.11], ["Zn", 1.54, -3.08, 1.12]], "+1": [["O", -1.54, -1.38, 0.05], ["O", 1.54, -1.38, -0.04], ["O", 0.07, 0.07, -2.08], ["O", -0.07, 0.07, 2.09], ["O", 1.55, 1.41, -0.08], ["O", -1.55, 1.41, 0.09], ["Zn", 1.41, -1.5, -2.17], ["Zn", -1.41, -1.5, 2.18], ["Sn", 1.46, 1.59, -2.19], ["Sn", -1.47, 1.59, 2.2], ["Sn", -3.11, -0.06, 0.02], ["Sn", 3.11, -0.06, -0.01], ["O", 2.93, 0.09, -2.07], ["Zn", -1.55, -3.05, -1.09], ["O", -2.93, 0.09, 2.08], ["Zn", 1.55, -3.05, 1.1]]}}}, "notes": {"on all the methods": ["Charges from +3 to −1 were calculated, in a supercell of 112 atoms whose images lie 12.2 Å apart. There, at one mean-value k-point, away from Γ, VASP relaxed 85 defect structures with PBEsol, and then, with r²SCAN, the best at each charge that the defect held. A relaxation stops, often at its first step in the second functional, once it is predicted to gain under 4 meV more in the first or 8 meV in the second (16 after its first step), and that gain is counted. One that runs out of steps may have up to 50 meV left. The size correction (after Kumagai and Oba) uses a static permittivity of 10.9. Of the structures in PBEsol, 12 began from random distortions on the reported site, at charges of +3, +2 and +1. Where PBEsol left other forms near the best there, the lowest few were relaxed in r²SCAN too. Last, one in PBEsol began from the best structure of a nearby charge. That stage found no clearly lower state that is counted. Each of two sites of Zn had its own search through the charges. The numbers here are for the site Zn1, on which the defect costs least in r²SCAN, to within 0.05 eV, at a charge of +1.", "The levels on the other site are only for information, and are from r²SCAN's energies in the first supercell, counted from HSE06's valence-band top. On Zn2 it costs 3.00 eV more in mid-gap, and has (+4/+3) at 0.36 eV; (+3/+2) at 0.86 eV; (+2/+1) at 1.79 eV; (+1/0) at 2.37 eV.", "Only the nearest neighbours are listed, so longer bonds may be left out.", "An element's sites are numbered in the order in which the structure lists them.", "Every value leaves out spin–orbit coupling, which in r²SCAN hardly changes the host's gap. It is strong in the 5d shell of Ir, so any level or spin that involves that shell is less sure.", "The host was relaxed with its symmetry kept. On a coarser k-mesh that both codes took, VASP's gap with the supercell's PAW files differs from our DFT code's in HSE06 by −0.052 eV (−1.6%), and in DD-RSH-CAM by −0.070 eV (−1.5%). The conduction-band bottom is set by our DFT code's gap, so depths below it from VASP's cells would change by as much against VASP's own.", "DD-RSH-CAM's share of exact exchange comes from the electronic permittivity in r²SCAN, and wasn't made self-consistent. Fitted to the screening in the random-phase approximation on r²SCAN's bands, its inverse range is 1.46 Å⁻¹.", "The search can still miss a lower structure. In 91 settled defects of a random sample, twelve further random starting structures at each charge that they held lowered the least energy at some Fermi level by over 0.1 eV in 11, in r²SCAN's first supercell. The median of those falls was 0.4 eV (17% of the gap), and the largest 1.9 eV. Counting unstable charges too, 27 of 424 states fell by over 0.1 eV. This record's values include no such further random structures.", "To scale any error here, 0.1 eV is 3.1% of this crystal's gap in HSE06. The tests and other runs of ours that the methods' notes cite mostly used earlier builds of the programs."], "on r²SCAN": ["Aligned by the mean electrostatic potential, HSE06's valence-band top lies 0.96 eV below r²SCAN's, and its conduction-band bottom 0.30 eV above r²SCAN's, whose gap is 2.01 eV with the supercell's settings. Unless it is said below, a deep level stays put while those edges move, so its depth changes by that edge's shift.", "With r²SCAN, VASP also relaxed the states that are stable or nearly so in a larger supercell, of 280 atoms whose images lie 16.2 Å apart, and corrected them likewise. That changed their energies by −0.06 eV at +3, −0.04 eV at +2 and +0.01 eV at +1. The results include those changes, while the structures and the relaxation that follows a capture are the first cell's. Any other charge takes the change of the nearest one that was repeated. Counting from the valence-band top, the first cell alone gave (+3/+2) at 0.57 eV; (+2/+1) at 1.45 eV; (+1/0) shallow, about 0.028 eV from the conduction-band bottom by a hydrogen-like model.", "The level (+1/0) is shallow: no deeper state of its electron was found by a search that began in PBEsol, and a hydrogen-like model with a calculated band mass of 0.25 free-electron masses binds it by roughly 0.028 eV.", "At a charge of +1, it has 6 O at 2.07 to 2.10 Å, where Zn had 6 O at 2.05 to 2.21 Å. At a charge of +2, with one unpaired electron and 69% of the atoms' spin on one Ir, it has 6 O at 2.01 to 2.07 Å, where Zn had 6 O at 2.05 to 2.21 Å. At a charge of +3, with two unpaired electrons and 55% of the atoms' spin on one Ir, it has 6 O at 1.96 to 2.05 Å, where Zn had 6 O at 2.05 to 2.21 Å.", "These energies put the crystal 7 meV per atom above its competing phases of other formulas, which is within the functional's error, so it is taken as level with them, which narrows the chemical potentials' range or fixes them.", "At a charge of +2 the defect can capture an electron from the conduction-band bottom, which frees 1.77 eV. The atoms then move, by 1.3 amu^½ Å in mass-weighted distance, and give 0.66 eV to phonons, so the emission peaks at 1.11 eV. Of that relaxation, 0.29 eV is the correction for the cell's size, mostly for the ions' polarisation beyond it. The motion and its forces are only those within the cell. By the forces that set off that motion, the phonons' mean energy is 65 meV, and so the Huang–Rhys factor is 10. That makes the band 0.49 eV wide at half its height in the cold, and 0.53 eV at 300 K. The two states' parabolas cross 0.46 eV up, which is the classical barrier to capture without light. Any error in HSE06's gap passes into these energies. Stiff modes rule the phonons' mean energy, so the Huang–Rhys factor is a lower bound. This isn't the light of a transition within Ir's own d or f shells, which wasn't calculated. In our tests of an earlier version of this method in GaN, emission peaks were 0.15 to 0.9 eV too low, or 4 to 26% of its gap.", "Where Ir has a partly filled d or f shell, its levels are less sure, since r²SCAN misplaces such a shell. At a charge of −1 the extra electrons spread widely from each of the search's usual starting structures that settled in PBEsol, whose conduction band lies too low. So four distorted starting structures were relaxed again at a k-point where that band lies 0.85 eV higher. The lowest structure that kept those electrons localised was relaxed in r²SCAN at the usual k-point, and kept them there too.", "With the Fermi level at the valence-band top, the formation energy is 6.85 eV at a charge of −1. By these runs that charge is never stable, and in a larger cell the defect may not keep it.", "O₂ is taken as no richer than at 1000 K and 1 bar, and all else is at 0 K. With the Fermi level less than 1.68 eV above the valence-band top its energy is below zero, so it would form until it had pushed the Fermi level back.", "The size correction reaches 1.7 eV in the first supercell, so the energy at a charge of +3 is less sure. The level (+3/+2) lies inside r²SCAN's own valence band, and would leave the gap if it moved with that edge to HSE06's. HSE06 often makes so wide a gap too narrow, by a few tenths of an eV or, in the widest, by over 2 eV, so levels may lie further from one edge or both than is given, and one just inside the true gap may be missed. The edges' error also passes into the formation energies of charged states, and of those with a shallow or localised carrier.", "The chemical potentials rest on energies at 0 K in r²SCAN, by our DFT code, of the elements, the host and any competing phases, each relaxed within its symmetry and searched for lower magnetic states in small cells. Those phases were picked from lists of known and predicted crystals by earlier calculations and learned potentials' estimates, so one may have been missed. Unmeasured cells that seem to be only the host with a little of the guest weren't counted.", "No charge more positive than +3 was calculated, though it may reach one, so a level may be missing, and the formation energy too high."], "on HSE06": ["Our DFT code then relaxed the perfect cell and five of the defect's structures in HSE06, on the same lattice. The perfect cell's atoms moved by up to 0.02 Å, which gained 0.13 eV, and the defect's structures were given the same moves beforehand. The valence-band top and the gap of 3.31 eV are HSE06's by our DFT code for the crystal's own cell, whose atoms were relaxed likewise, but on a k-mesh and with its symmetry kept. That widened the gap by 0.04 eV.", "At each structure's end our DFT code searched for a lower electronic state, with the net spin free. The atoms were held in that search, so it can miss a state that is lower only once they have moved. For the states that count it found none more than 0.03 eV lower.", "With r²SCAN, VASP also relaxed the states that are stable or nearly so in a larger supercell, of 280 atoms whose images lie 16.2 Å apart, and corrected them likewise. That changed their energies by −0.06 eV at +3, −0.04 eV at +2 and +0.01 eV at +1. HSE06 wasn't run in that cell, and its energies at those charges are given the same changes. Any other charge takes the change of the nearest one that was repeated.", "As the Fermi level rises through the gap, the defect's charge goes from +3 to +2, then +1, then 0. (+3/+2) lies 0.33 eV above the valence-band top and 2.98 eV below the conduction-band bottom. (+2/+1) lies 1.45 eV above the valence-band top and 1.86 eV below the conduction-band bottom. (+1/0) is shallow: no deeper state of its electron was found, and a hydrogen-like model with a calculated band mass of 0.25 free-electron masses binds it by roughly 0.028 eV. No negative state was found to be stable in the gap.", "Counting from the valence-band top, the study from r²SCAN's energies, in HSE06's gap of 3.27 eV on r²SCAN's structure, has (+3/+2) at 0.58 eV; (+2/+1) at 1.50 eV; (+1/0) shallow, about 0.028 eV from the conduction-band bottom by a hydrogen-like model.", "At a charge of +1, it has 6 O at 2.07 Å, where Zn had 6 O at 2.05 to 2.21 Å. At a charge of +2, with one unpaired electron and 71% of the atoms' spin on one Ir, it has 6 O at 1.98 to 2.05 Å, where Zn had 6 O at 2.05 to 2.21 Å. At a charge of +3, with two unpaired electrons and 59% of the atoms' spin on one Ir, it has 6 O at 1.92 to 2.02 Å, where Zn had 6 O at 2.05 to 2.21 Å.", "In HSE06 some of the charge is in a band at a charge of 0, so that state is left out.", "The defect's own relaxation in HSE06 gained 0.14 eV at +3, 0.08 eV at +2, 0.04 eV at +1 and 0.04 eV at −1.", "At a charge of +2 the defect can capture an electron from the conduction-band bottom, which frees 1.86 eV. The atoms then move, by 1.4 amu^½ Å in mass-weighted distance, and give 0.78 eV to phonons, so the emission peaks at 1.07 eV. Of that relaxation, 0.29 eV is the correction for the cell's size, mostly for the ions' polarisation beyond it. The motion and its forces are only those within the cell. By the forces that set off that motion, the phonons' mean energy is 69 meV, and so the Huang–Rhys factor is 11. That makes the band 0.55 eV wide at half its height in the cold, and 0.59 eV at 300 K. The two states' parabolas cross 0.37 eV up, which is the classical barrier to capture without light. Any error in HSE06's gap passes into these energies. Stiff modes rule the phonons' mean energy, so the Huang–Rhys factor is a lower bound. This isn't the light of a transition within Ir's own d or f shells, which wasn't calculated. This hybrid's light, as it's calculated here, wasn't checked against measurement.", "Where Ir has a partly filled d or f shell, its levels are less sure, since its starting structures and spins come from semilocal functionals, and a hybrid too can misplace such a shell. At a charge of −1 the extra electrons spread widely from each of the search's usual starting structures that settled in PBEsol, whose conduction band lies too low. So four distorted starting structures were relaxed again at a k-point where that band lies 0.85 eV higher. The lowest structure that kept those electrons localised was relaxed in r²SCAN at the usual k-point, and kept them there too.", "These further numbers aren't settled. A state at a charge of 0 isn't counted, since some of the charge is in a band. If it is counted, then by HSE06's own states, at +3, +2, +1, 0 and −1, (+1/0) lies 0.44 eV inside the conduction band. The energy of so spread an electron depends on the cell. At its one k-point, the perfect crystal's lowest empty level lies 0.71 eV above the conduction-band bottom, and the electron gains up to 0.10 eV by exchange with itself.", "A shallow level's depth isn't the hybrid's own, since the model takes the mass and permittivity that the study in r²SCAN used. HSE06 often makes so wide a gap too narrow, by a few tenths of an eV or, in the widest, by over 2 eV, so levels may lie further from one edge or both than is given, and one just inside the true gap may be missed."], "on DD-RSH-CAM": ["Our DFT code then relaxed the perfect cell and five of the defect's structures in DD-RSH-CAM, on the same lattice. The perfect cell's atoms moved by up to 0.04 Å, which gained 0.55 eV, and the defect's structures were given the same moves beforehand. The valence-band top and the gap of 4.78 eV are DD-RSH-CAM's by our DFT code for the crystal's own cell, whose atoms were relaxed likewise, but on a k-mesh and with its symmetry kept. That widened the gap by 0.08 eV. DD-RSH-CAM's share of exact exchange falls from 100% at short range to 24% at long range, which is the inverse of the crystal's electronic permittivity, and is half way between at 0.3 Å.", "At each structure's end our DFT code searched for a lower electronic state, with the net spin free. The atoms were held in that search, so it can miss a state that is lower only once they have moved. For the states that count it found none more than 0.03 eV lower.", "With r²SCAN, VASP also relaxed the states that are stable or nearly so in a larger supercell, of 280 atoms whose images lie 16.2 Å apart, and corrected them likewise. That changed their energies by −0.06 eV at +3, −0.04 eV at +2 and +0.01 eV at +1. DD-RSH-CAM wasn't run in that cell, and its energies at those charges are given the same changes. Any other charge takes the change of the nearest one that was repeated.", "As the Fermi level rises through the gap, the defect's charge goes from +3 to +2, then +1, then 0. (+3/+2) lies 1.16 eV above the valence-band top and 3.62 eV below the conduction-band bottom. (+2/+1) lies 2.36 eV above the valence-band top and 2.41 eV below the conduction-band bottom. (+1/0) is shallow: no deeper state of its electron was found, and a hydrogen-like model with a calculated band mass of 0.25 free-electron masses binds it by roughly 0.028 eV. No negative state was found to be stable in the gap.", "Counting from the valence-band top, the study from r²SCAN's energies, in HSE06's gap of 3.3 eV, has (+3/+2) at 0.58 eV; (+2/+1) at 1.50 eV; (+1/0) shallow, about 0.028 eV from the conduction-band bottom by a hydrogen-like model. That puts (+3/+2) 2.69 eV and (+2/+1) 1.77 eV below HSE06's conduction-band bottom.", "At a charge of +1, it has 6 O at 2.06 Å, where Zn had 6 O at 2.05 to 2.21 Å. At a charge of +2, with one unpaired electron and 77% of the atoms' spin on one Ir, it has 6 O at 1.98 to 2.04 Å, where Zn had 6 O at 2.05 to 2.21 Å. At a charge of +3, with two unpaired electrons and 65% of the atoms' spin on one Ir, it has 6 O at 1.90 to 2.01 Å, where Zn had 6 O at 2.05 to 2.21 Å.", "In DD-RSH-CAM some of the charge is in a band at a charge of 0, so that state is left out.", "The defect's own relaxation in DD-RSH-CAM gained 0.27 eV at +3, 0.13 eV at +2, 0.05 eV at +1 and 0.11 eV at −1.", "At a charge of +2 the defect can capture an electron from the conduction-band bottom, which frees 2.41 eV. The atoms then move, by 1.4 amu^½ Å in mass-weighted distance, and give 0.86 eV to phonons, so the emission peaks at 1.55 eV. Of that relaxation, 0.30 eV is the correction for the cell's size, mostly for the ions' polarisation beyond it. The motion and its forces are only those within the cell. By the forces that set off that motion, the phonons' mean energy is 72 meV, and so the Huang–Rhys factor is 12. That makes the band 0.59 eV wide at half its height in the cold, and 0.62 eV at 300 K. The two states' parabolas cross 0.70 eV up, which is the classical barrier to capture without light. Any error in DD-RSH-CAM's gap passes into these energies. Stiff modes rule the phonons' mean energy, so the Huang–Rhys factor is a lower bound. This isn't the light of a transition within Ir's own d or f shells, which wasn't calculated. This hybrid's light, as it's calculated here, wasn't checked against measurement.", "Where Ir has a partly filled d or f shell, its levels are less sure, since its starting structures and spins come from semilocal functionals, and a hybrid too can misplace such a shell. At a charge of −1 the extra electrons spread widely from each of the search's usual starting structures that settled in PBEsol, whose conduction band lies too low. So four distorted starting structures were relaxed again at a k-point where that band lies 0.85 eV higher. The lowest structure that kept those electrons localised was relaxed in r²SCAN at the usual k-point, and kept them there too.", "These further numbers aren't settled. A state at a charge of 0 isn't counted, since some of the charge is in a band. If it is counted, then by DD-RSH-CAM's own states, at +3, +2, +1, 0 and −1, (+1/0) lies 0.16 eV inside the conduction band. The energy of so spread an electron depends on the cell. At its one k-point, the perfect crystal's lowest empty level lies 0.74 eV above the conduction-band bottom, and the electron gains up to 0.40 eV by exchange with itself.", "A shallow level's depth isn't the hybrid's own, since the model takes the mass and permittivity that the study in r²SCAN used. In our tests on oxides of Zn, Cd or main-group metals, DD-RSH-CAM's gap was usually wider than the measured one, in nine of them by 0.7 eV on average. So this gap may be too wide, and levels may lie nearer one edge or both than is given.", "No charge more positive than +3 was calculated, though it may reach one, so a level may be missing, and the formation energy too high."]}, "run_times": ["HSE06 single point, with a search for lower states, in our DFT code (112 atoms): 18 s on one H100.", "HSE06 relaxation, with a search for lower states, in our DFT code (112 atoms): 21 s on one H200.", "HSE06 band edges of the host in our DFT code (28 atoms): 30 s on 16 vCPUs (AMD EPYC).", "HSE06 relaxation of the host's own cell in our DFT code (28 atoms): 87 s on 8 vCPUs (AMD EPYC).", "HSE06 band edges of the host in our DFT code (28 atoms): 61 s on 8 vCPUs (AMD EPYC).", "HSE06 relaxation, with a search for lower states, in our DFT code, 5 runs (112 atoms): 532 to 5,257 s each on 16 vCPUs (AMD EPYC, Intel Xeon).", "DD-RSH-CAM single point, with a search for lower states, in our DFT code, 2 runs (112 atoms): 318 to 419 s each on 16 vCPUs (AMD EPYC).", "DD-RSH-CAM relaxation, with a search for lower states, in our DFT code, 6 runs (112 atoms): 544 to 6,608 s each on 16 vCPUs (AMD EPYC, Intel Xeon).", "DD-RSH-CAM band edges of the host in our DFT code (28 atoms): 41 s on 16 vCPUs (AMD EPYC).", "DD-RSH-CAM relaxation of the host's own cell in our DFT code (28 atoms): 169 s on 8 vCPUs (Intel Xeon).", "DD-RSH-CAM band edges of the host in our DFT code (28 atoms): 123 s on 8 vCPUs (AMD EPYC).", "HSE06 single point, with a search for lower states, in our DFT code (112 atoms): 562 s on 16 vCPUs (Intel Xeon).", "HSE06 single point of a reference in our DFT code, 2 runs (1 to 2 atoms): 20 to 28 s each on 8 vCPUs (AMD EPYC).", "r²SCAN single point, with a search for lower states, in our DFT code, 4 runs (112 atoms): 42 to 144 s each on 16 vCPUs (AMD EPYC, Intel Xeon).", "r²SCAN single point of a reference in our DFT code, 2 runs (1 to 2 atoms): 5 to 10 s each on 8 vCPUs (AMD EPYC).", "G₀W₀ of the host in our DFT code (28 atoms): 94 s on 16 vCPUs (Intel Xeon).", "G₀W₀ of a doped supercell in our DFT code (112 atoms): 118 s on 16 vCPUs (Intel Xeon)."]}